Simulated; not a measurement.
{"formula": "Ba2NiPt", "space_group": "R3m", "property": "magnetic ground state among collinear orders", "method": {"name": "r²SCAN+rVV10", "program": "dft", "known_error": "On metals of V to Ni other than oxides and halides in our tests, it told rightly whether a magnet has a net moment or is an antiferromagnet in 82 of 96, made strong magnets' net moments 14% too large on average, and gave moments to 13 of 22 that have no magnetic order. Its competing phases and elements may have used any of our builds. Put on one zero, their energies agreed within 0.13 meV per atom in nine of ten, but about one magnetic run in fifty ended in another state."}, "notes": ["The moments are spins alone, and a site's is that within a sphere whose radius is about 0.4 of its atom's shortest bond.", "The values with spin–orbit coupling rest on a further run, with no atom moved and the spins started along c. All the others leave it out.", "Moments that are too large can reverse the polarisation's sign, as they do in iron.", "In our tests, without rVV10, r²SCAN made most magnetic metals' net moments too large, a few by over half. A weak moment can be several times too large, and even a large one may not be real."], "caution": "Some of these results are doubtful; see the notes after them.", "values": {"magnetic_order": "ferromagnetic", "kind_of_order_is_decided_in_this_method": false, "net_moment_μB_per_formula_unit": 0.17, "magnetisation_T": 0.014, "site_moments_μB": {"Ni": 0.41, "Pt": 0.1}, "spin_polarisation_at_fermi_level_percent": -38, "with_spin_orbit": {"sizes_of_spin_moments_μB": {"Ni": 0.37}, "net_spin_moment_μB_per_formula_unit": 0.16}, "without_it_on_the_same_k_points": {"sizes_of_spin_moments_μB": {"Ni": 0.41}, "net_spin_moment_μB_per_formula_unit": 0.17}, "list_of_orders": [{"order": "spins opposed in all of the Ni–Ni pairs at 8.80 Å", "energy_meV_per_magnetic_atom": -1.1}, {"order": "parallel spins", "energy_meV_per_magnetic_atom": 0}, {"order": "no moments", "energy_meV_per_magnetic_atom": 13.6}]}, "structure": {"cell": {"a": 4.339, "c": 25.281}, "sites": [["Ba", "3a", 0, 0, 0], ["Ba", "3a", 0, 0, 0.1633], ["Ni", "3a", 0, 0, 0.4148], ["Pt", "3a", 0, 0, 0.7485]], "relaxed_in": "r²SCAN+rVV10", "starting_structure": "a calculated one from the Alexandria database"}, "ground_state": {"method": "r²SCAN+rVV10", "program": "dft", "energy_above_hull_meV_per_atom": 88}, "notes_on_the_results": {"notes": ["By their coarse meshes of k-points, the list's energies can be several meV off.", "The polarisation is averaged over about 0.1 eV, and is negative since it favours the minority spin.", "The magnetic order is undecided, since the lowest states are too close to rank with confidence. The values are for one of them. DFT often gives a metal weak moments that the real one lacks, so this one's may not be real.", "This is the lowest state found from six collinear starts. The list's distances and energies, per Ni, are from rougher runs with fewer k-points, on the structure relaxed from parallel spins. With the two compared states relaxed and with the full k-points, the best other state lies 1.0 meV per Ni higher."]}}